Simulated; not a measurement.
{"formula": "CoPd3Ge4", "space_group": "Pm", "property": "plasma frequency and Fermi velocity", "method": {"name": "r²SCAN", "program": "The DFT code and BoltzTraP2 26.3.1", "known_error": "In our tests on 28 metals, its plasma frequencies missed the measured ones by 13% in the median and were mostly too high, most of all in the magnets Fe and FeSn, at 1.7 and 2.6 times the measured."}, "notes": ["BoltzTraP2 interpolated the bands from 1687 irreducible k-points. The sums over the Fermi surface are at 300 K, without spin–orbit coupling. The plasma frequency is Drude's, unscreened. All electrons are taken to have one mean free path λ, which isn't calculated. Correlations that make electrons heavier are left out.", "These are the figures of the magnetic order that is given, and can change much with that order.", "The remaining notes are on the crystal's structure and ground state.", "r²SCAN puts the magnetic metals Cr, Fe and Co too low in energy beside many of their compounds, so one that has been made can seem unstable, most of all where that element is among its competing phases.", "r²SCAN can give a metal moments that are too large, or that the real one lacks, and can choose the wrong order."], "structure": {"cell": {"a": 5.633, "b": 3.511, "c": 6.212, "beta": 90.09}, "sites": [["Pd", "1a", 0, 0, 0], ["Pd", "1a", 0.5039, 0, 0.1171], ["Pd", "1b", 0.5097, 0.5, 0.5056], ["Co", "1b", 0.0068, 0.5, 0.6125], ["Ge", "1a", 0.2956, 0, 0.7189], ["Ge", "1a", 0.8313, 0, 0.4022], ["Ge", "1b", 0.181, 0.5, 0.2446], ["Ge", "1b", 0.698, 0.5, 0.8786]], "relaxed_in": "r²SCAN", "starting_structure": "a guess, made by putting other elements into a known structure and scaling its cell"}, "values": {"plasma_frequency_eV": 3.3, "rms_fermi_velocity_1e5_m_per_s": 4.88, "resistivity_times_mean_free_path_1e-16_ohm_m2": 23.8, "lowest_plasma_frequency_eV": 2.53, "highest_plasma_frequency_eV": 3.72, "resistivity_times_mean_free_path_along_best_axis_1e-16_ohm_m2": 18.1, "resistivity_times_mean_free_path_along_worst_axis_1e-16_ohm_m2": 35.0}, "ground_state": {"method": "r²SCAN", "program": "dft", "energy_above_hull_meV_per_atom": 18, "magnetic_order": "antiferromagnetic"}, "notes_on_the_results": {"notes": ["The plasma frequency is 3.72 eV along a, 3.54 along b and 2.53 along c, with a root mean square of 3.30. On their own k-mesh, these sums have 0.27 states per eV and atom at the Fermi level.", "The resistivity times λ is 18.1 × 10⁻¹⁶ Ω m² along a, 23.8 along b and 35.0 along c, with a harmonic mean of 23.8."]}, "run_times": {"this_property": ["r²SCAN single point with band energies, 11 runs (16 atoms, 360 k-points, spin-polarised): from 83 s (bands at 93 k-points) to 3.2 min (bands at 422 k-points) on 16 vCPUs (AMD EPYC), summing to 26 min.", "BoltzTraP2, band interpolation and Boltzmann transport, 4 runs (16 atoms): from 4 s (12 bands, 93 irreducible k-points) to 20 s (14 bands, 1,687 irreducible k-points) on 4 vCPUs (AMD EPYC), summing to 37 s.", "Together these used 6.9 vCPU-hours."]}}